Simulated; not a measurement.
{"formula": "CuNi2F6", "space_group": "C2/m", "property": "magnetic ground state among collinear orders", "method": {"name": "r²SCAN+U (U = 2.4 eV on Ni)", "program": "dft", "known_error": "On oxides and halides with a U in our tests, it told rightly whether a magnet has a net moment or is an antiferromagnet in 158 of 184, missed measured ordered moments by 0.3 μB on average, and gave an order to 10 of 11 that really have none. Its competing phases and elements may have used any of our builds. Put on one zero, their energies agreed within 0.13 meV per atom in nine of ten, but about one magnetic run in fifty ended in another state."}, "notes": ["The moments are spins alone, and a site's is that within a sphere whose radius is about 0.4 of its atom's shortest bond.", "A label such as Cu1 counts that element's sites, in the structure's order."], "caution": "Some of these results are doubtful; see the notes after them.", "values": {"magnetic_order": "ferrimagnetic", "kind_of_order_is_decided_in_this_method": false, "net_moment_μB_per_formula_unit": 1.67, "magnetisation_T": 0.19, "site_moments_μB": {"Cu1": -0.78, "Cu2": -0.78, "Ni1": [1.73, -1.73], "Ni2": 1.73, "F4": [0.04, -0.04], "F5": [0.0, -0.05], "F2": 0.07}, "list_of_orders_from_another_structure_or_filling": [{"order": "the ground state's order (spins opposed in 1/3 of the Ni–Ni pairs at 2.89 Å, 5/6 of the Cu–Ni pairs at 3.03 Å and 5/6 at 3.69 Å)", "energy_meV_per_magnetic_atom": -51}, {"order": "spins opposed in 2/3 of the Ni–Ni pairs at 2.89 Å, 2/3 of the Cu–Ni pairs at 3.03 Å and 2/3 at 3.69 Å", "energy_meV_per_magnetic_atom": -49}, {"order": "spins opposed in 1/3 of the Ni–Ni pairs at 2.89 Å, 1/6 of the Cu–Ni pairs at 3.03 Å and 5/6 at 3.69 Å", "energy_meV_per_magnetic_atom": -48}, {"order": "spins opposed in all of the Ni–Ni pairs at 2.89 Å, half of the Cu–Ni pairs at 3.03 Å and half at 3.69 Å", "energy_meV_per_magnetic_atom": -47}, {"order": "Cu opposed to Ni (spins opposed in none of the Ni–Ni pairs at 2.89 Å, all of the Cu–Ni pairs at 3.03 Å and all at 3.69 Å)", "energy_meV_per_magnetic_atom": -15.4}, {"order": "parallel spins", "energy_meV_per_magnetic_atom": 0}]}, "structure": {"cell": {"a": 15.751, "b": 8.857, "c": 4.386, "beta": 93.48}, "sites": [["Cu", "2a", 0, 0, 0], ["Cu", "4i", 0.332, 0, 0.5009], ["Ni", "4g", 0, 0.3418, 0], ["Ni", "8j", 0.1675, 0.1715, 0.9938], ["F", "4i", 0.109, 0, 0.2131], ["F", "4i", 0.2116, 0, 0.7583], ["F", "4i", 0.4488, 0, 0.2416], ["F", "8j", 0.0543, 0.1783, 0.7718], ["F", "8j", 0.1173, 0.3389, 0.2455], ["F", "8j", 0.2214, 0.3382, 0.7551]], "relaxed_in": "r²SCAN+U (U = 2.4 eV on Ni)", "starting_structure": "a calculated one from the Alexandria database"}, "ground_state": {"method": "r²SCAN+U", "program": "dft", "energy_above_hull_meV_per_atom": 75}, "notes_on_the_results": {"notes": ["By their coarse meshes of k-points, the list's energies can be several meV off.", "The crystal's relaxation began in space group P-3m1 with 27 atoms in the primitive cell, and didn't keep that symmetry.", "Another structure of this formula, one from Alexandria in space group P4_2/mnm, lies 54 meV per atom below the crystal.", "The magnetic order is undecided, since the lowest states are too close to rank with confidence. One of them has opposed spins and no net moment, and the values are for another. Spins are opposed in all of the Ni1–Ni1 pairs at 2.80 Å and in none of the Ni2–Ni2 pairs at 2.95 Å.", "This is the lowest state found from 53 collinear starts. The list's distances and energies, per Cu or Ni atom, are from rougher runs with fewer k-points, on the structure to which parallel spins first relaxed. With the two compared states relaxed and with the full k-points, this state lies 13.6 meV per Cu or Ni atom below parallel spins. The gap depends on the order: in r²SCAN+U and on the same k-points, another state, with opposed spins and no net moment, has a gap that is 0.09 eV wider. The list leaves out further states, from −48 up. In the list, the states at −15.4 and 0 are metals.", "The starting structure's symmetry leaves electrons in a partly filled degenerate level, which this order's lower symmetry splits. Parallel spins weren't found with the same distortion, so the small difference between the two may hold more than a coupling of the spins.", "The list is from before parallel spins gained 85 meV per Cu or Ni atom, so its differences hold much of that gain, and aren't couplings of the spins.", "The crystal has moments on Cu, which has no U, and in our tests on such compounds the gap in r²SCAN+U was typically a third of HSE06's."]}}